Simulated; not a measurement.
{"formula": "Sm2Co7B3", "space_group": "P6/mmm", "property": "electric field gradients and quadrupole couplings", "method": {"name": "r²SCAN", "program": "our DFT code", "known_error": "In our tests on 74 crystals, none a known magnet or with a U, 83 quadrupole couplings lay typically 10% from the measured ones, but small ones can be far off, and in four salts with nearly degenerate d orbitals Fe's Mössbauer splittings were mostly 1.6 to 3 times too large."}, "notes": ["The gradients are for atoms at rest. Vzz is the tensor's principal value of largest size. A coupling is the size of eQVzz/h, for the isotope's tabulated quadrupole moment Q (Stone, IAEA, INDC(NDS)-0833, 2021). A site's number counts its element's sites in the structure's order.", "The gradients are those of the magnetic state, whose order, uneven filling of the orbitals or slight distortion can give a site a gradient or an asymmetry that the structure's symmetry forbids. Where it makes a site's atoms differ, the largest is given. An NQR line leaves out the hyperfine field of that order, which would split it.", "In our tests on five metals of lanthanides with 4f in the core, each relaxed in both codes, our DFT code's and VASP's gradients at atoms other than the lanthanide and Pt differed by up to a quarter, and small ones and their asymmetries by more.", "Any hyperfine field from the 4f moments of Sm is left out.", "The remaining notes are on the crystal's structure and ground state.", "Sm is calculated as trivalent, with its 4f electrons held in the core, so their moment and levels are left out. Its PAW file is pslibrary's, regenerated with an added f projector that was set by agreement with VASP.", "r²SCAN puts the magnetic metals Cr, Fe and Co too low in energy beside many of their compounds, so one that has been made can seem unstable, most of all where that element is among its competing phases.", "r²SCAN can give a metal moments that are too large, or that the real one lacks, and can choose the wrong order."], "caution": "Some of these results are doubtful; see the notes after them.", "values": {"sites": {"Sm1": {"Vzz_1e21_V_per_m2": null}, "Sm2": {"Vzz_1e21_V_per_m2": null}, "Sm3": {"Vzz_1e21_V_per_m2": null}, "Co1": {"Vzz_1e21_V_per_m2": -5.0, "asymmetry": 0.0, "isotope": "59Co", "quadrupole_coupling_size_MHz": 50.8, "highest_NQR_line_MHz": 10.9}, "Co2": {"Vzz_1e21_V_per_m2": 0.84, "asymmetry": 0.45, "isotope": "59Co", "quadrupole_coupling_size_MHz": 8.49, "highest_NQR_line_MHz": 1.78}, "Co3": {"Vzz_1e21_V_per_m2": -2.45, "asymmetry": 0.63, "isotope": "59Co", "quadrupole_coupling_size_MHz": 24.9, "highest_NQR_line_MHz": 5.11}, "B1": {"Vzz_1e21_V_per_m2": -0.02}, "B2": {"Vzz_1e21_V_per_m2": -0.25, "asymmetry": 0.0, "Vzz_axis": "along c", "isotope": "11B", "quadrupole_coupling_size_MHz": 0.244, "highest_NQR_line_MHz": 0.122}}}, "structure": {"cell": {"a": 5.085, "c": 12.598}, "sites": [["Sm", "1a", 0, 0, 0], ["Sm", "1b", 0, 0, 0.5], ["Sm", "2e", 0, 0, 0.2637], ["Co", "2c", "1/3", "2/3", 0], ["Co", "6i", 0.5, 0, 0.154], ["Co", "6i", 0.5, 0, 0.3853], ["B", "2d", "1/3", "2/3", 0.5], ["B", "4h", "1/3", "2/3", 0.2709]], "relaxed_in": "r²SCAN", "starting_structure": "a calculated one from the Materials Project"}, "ground_state": {"method": "r²SCAN", "program": "our DFT code", "energy_above_hull_meV_per_atom": 56, "magnetic_order_without_4f_moments": "ferromagnetic"}, "notes_on_the_results": {"notes": ["In 10²¹ V/m², Vzz comes out as +12.3 (asymmetry 0.00) at Sm1, +40.3 (asymmetry 0.00) at Sm2 and +28.2 (asymmetry 0.00) at Sm3. That isn't given as a value, since the 4f electrons are frozen as a round shell, which leaves out their own gradient.", "By Löwdin's projections, B1's p orbital along the axis of Vzz holds 0.90 electrons, and the two across it 0.92 each on average; B2's p orbital along the axis of Vzz holds 0.96 electrons, and the two across it 0.91 each on average. These counts move charge from anions to cations, so they compare only between sites with like neighbours, and to about 0.03 electron. In our tests an imbalance of under 0.2 electron followed the gradient poorly.", "At Co1, Co2 and Co3, a coarser mesh of k-points may change the gradient by up to a quarter, or by 0.04 × 10²¹ V/m² where it is small.", "At B1 the asymmetry comes out as 0.00, with Vzz along c, and 11B's coupling and highest NQR line as 0.021 and 0.01 MHz. Only Vzz is given as a value, and it shows only that the gradient is near zero, since in a metal so small a one may be mostly the k-mesh's noise."]}, "run_times": {"this_property": ["Our DFT code, r²SCAN single point with electric field gradients, 2 runs (24 atoms, spin-polarised): 62 s (400 k-points) and 85 s (845 k-points) on 16 vCPUs (AMD EPYC).", "Our DFT code, r²SCAN single point (24 atoms, 400 k-points, spin-polarised): 70 s on 16 vCPUs (AMD EPYC).", "Together these used 58 vCPU-minutes."]}}